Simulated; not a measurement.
{"material": "amorphous Sb₄₀P₉Se₅₁", "nominal_atomic_percent": {"P": 9.0, "Sb": 40.0, "Se": 51.0}, "how_its_cells_were_made": "A learned potential (a NEP) cooled 6 melts of about 100 atoms (starting temperature 1200 K) at 0.7 K/ps, under 0.3 GPa, and another, PET-MAD, annealed them. VASP, in r²SCAN+rVV10 without spin, then relaxed each glass's atoms and volume at 0 K. The melts were cooled under a load, which was chosen to bring six trial glasses near their measured densities. So fast a quench leaves more disorder than a real glass has, and the composition may really crystallise or unmix.", "cell": "Number 5 of 6. One cell's values scatter about the glass's.", "atoms_in_the_cell": {"P": 9, "Sb": 39, "Se": 50}, "structure": {"method": "A learned potential's quench, last relaxed in r²SCAN+rVV10 by our DFT code.", "cubic_cell_side_angstrom": 14.345, "positions_angstrom": {"P": [[1.56, 8.19, 5.83], [11.94, 5.94, 7.69], [14.04, 6.38, 7.31], [6.65, 1.98, 6.27], [12.39, 9.33, 6.27], [13.77, 7.66, 5.52], [11.61, 8.08, 7.98], [13.46, 6.97, 11.52], [10.72, 5.7, 5.81]], "Sb": [[4.57, 1.33, 12.23], [13.76, 8.64, 9.36], [11.57, 3.52, 10.91], [7.01, 12.12, 10.78], [11.19, 7.25, 12.73], [7.79, 7.78, 7.11], [0.44, 13.35, 1.57], [14.06, 4.83, 10.21], [10.78, 11.94, 5.94], [5.91, 4.39, 5.07], [13.39, 4.66, 2.18], [10.85, 10.09, 2.81], [2.35, 2.52, 1.06], [11.64, 4.57, 13.69], [3.63, 5.16, 12.83], [4.1, 12.97, 1.38], [10.18, 13.91, 1.86], [9.91, 0.87, 12.81], [0.23, 13.98, 8.44], [5.29, 8.31, 11.34], [2.22, 5.81, 4.93], [6.98, 10.38, 0.13], [3.89, 13.48, 8.94], [1.01, 2.37, 11.23], [9.13, 5.03, 2.51], [6.28, 6.65, 0.41], [0.67, 1.46, 4.93], [11.14, 12.34, 9.87], [3.54, 7.97, 7.81], [9.52, 8.72, 9.39], [0.87, 8.17, 13.03], [7.87, 14.3, 7.44], [3.29, 11.16, 12.13], [4.66, 0.66, 5.29], [4.78, 8.93, 5.26], [13.82, 8.43, 2.46], [7.67, 3.23, 9.77], [7.33, 12.66, 3.71], [11.33, 3.17, 5.51]], "Se": [[11.91, 0.36, 0.1], [1.57, 1.83, 8.58], [3.29, 5.47, 7.27], [4.46, 6.75, 3.84], [5.97, 0.51, 3.08], [8.71, 5.29, 6.87], [7.07, 1.25, 11.42], [9.09, 11.61, 8.38], [1.07, 6.44, 1.94], [9.51, 1.87, 8.62], [13.2, 0.2, 6.26], [2.33, 13.19, 3.35], [2.16, 12.7, 7.2], [5.64, 2.7, 8.18], [12.3, 12.03, 3.69], [11.86, 6.69, 2.58], [5.63, 12.71, 13.0], [6.88, 3.82, 2.73], [13.24, 9.33, 0.1], [2.28, 13.33, 11.02], [2.39, 11.26, 0.27], [9.08, 10.28, 4.74], [1.79, 0.38, 14.08], [6.16, 12.39, 5.97], [9.75, 12.69, 12.05], [0.82, 10.27, 11.53], [10.77, 3.02, 2.96], [9.5, 14.24, 5.41], [5.5, 11.0, 2.53], [3.78, 3.08, 4.36], [13.85, 3.92, 5.07], [3.9, 3.55, 10.84], [12.86, 1.26, 11.18], [2.79, 6.87, 11.06], [1.19, 4.11, 13.66], [7.72, 9.76, 11.76], [13.79, 1.21, 2.68], [4.83, 2.63, 0.15], [4.77, 8.73, 14.16], [2.4, 9.77, 4.49], [5.98, 7.03, 8.83], [9.9, 6.39, 10.61], [4.97, 11.11, 9.25], [8.22, 0.43, 0.38], [8.28, 8.16, 1.01], [11.8, 10.06, 10.91], [13.78, 10.69, 7.39], [6.54, 6.15, 12.19], [9.11, 4.29, 14.34], [9.83, 11.45, 0.87]]}}, "density": {"method": "The volume that VASP's r²SCAN+rVV10 gave after the learned potential's quench.", "known_error": "It was about 4% under the measured density in 32 chalcogenide glasses and films.", "g_per_cm3": 5.05}, "thermal_conductivity": {"method": "Calculated by the harmonic theory of Allen and Feldman, in r²SCAN+rVV10 without spin, by our plane-wave PAW DFT code. That relaxed the cell's atoms again at its volume, to 0.003 eV/Å, and found its force constants by perturbation theory, at 300 eV and Γ. They were interpolated to 4×4×4 wavevectors, with the long-ranged forces of the Born charges. A mode's diffusivity sums its couplings to the others by the heat flux, and we gave that sum's delta function a Gaussian's standard deviation of 0.36 meV, which is four spacings of the lower half of the modes. The modes have Bose–Einstein statistics, and the structure is frozen at every temperature. Anharmonicity, the long free paths of sound waves, any electrons' heat and a film's interfaces are left out.", "known_error": "It usually reads low, and it failed its check on changes. For about 35 chalcogenide glasses and films at room temperature, it gave a median of about 0.75 of the measured value, and 0.6 to 1.15 for eight in ten. Most bulk selenides read about 0.7, as did Ge₂Sb₂Te₅, the best-measured film, while one laboratory's films and two Te-rich glasses mostly read high. It followed the changes among bulk Ge–Ga–Se glasses, but among like tellurides it did worse than assuming none. Other temperatures are unchecked, and many such glasses soften or crystallise below 600 K.", "cautions": ["Some of these results are doubtful; see the notes after them."], "at_300_k_w_per_m_k": 0.176, "along_x_y_and_z_at_300_k_w_per_m_k": [0.178, 0.171, 0.18], "by_temperature_w_per_m_k": {"100 K": 0.158, "150 K": 0.168, "200 K": 0.173, "250 K": 0.175, "300 K": 0.176, "400 K": 0.177, "500 K": 0.178, "600 K": 0.178}, "notes_on_the_results": {"cautions": ["In this cell, some interpolated modes away from Γ are imaginary, and are left out."]}}, "dielectric_response": {"method": "Perturbation theory in r²SCAN+rVV10 by our DFT code, on one shifted k-point, with the ions' part from the harmonic modes at Γ. One soft mode can dominate that part in a cell.", "known_error": "These weren't checked against measurements, and defect levels in a quenched cell's gap can inflate them. In 99 chalcogenide cells the electronic constant was a median 6% above that of a method in VASP, and the static one 9%. In this cell, the program warned that the k-points may be too few for this response.", "electronic_dielectric_constant": 12.5, "static_dielectric_constant": 31.1, "mean_born_charges_e": {"P": -0.77, "Sb": 2.99, "Se": -2.19}}, "run_times": ["r²SCAN+rVV10 relaxation, perturbation theory with a field and Allen–Feldman sums in our DFT code (98 atoms): 1,434 s on 16 vCPUs (AMD EPYC)."]}